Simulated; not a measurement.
{"formula": "K2NaDyF6", "space_group": "I4/m", "property": "relaxed structure and formation energy", "method": {"name": "r²SCAN", "program": "our DFT code", "known_error": "On compounds of trivalent lanthanides with 4f in the core in our tests, it missed measured volumes by 1.5% and five formation enthalpies by 0.1 eV per atom on average. Its competing phases and elements may have used any of our builds. Put on one zero, their energies agreed within 0.13 meV per atom in nine of ten, but about one magnetic run in fifty ended in another state."}, "notes": ["A learned potential took the relaxation's first steps, and DFT finished it. No distortion of lower symmetry was looked for, except any that an order of spins or orbitals brings, so the crystal may be unstable against one.", "The hull is built from a list of measured and predicted phases of these elements, in the same method. Most of those were relaxed by a learned potential and then loosely by DFT, which in a few left the potential's cell as it was.", "A label such as F1 counts that element's sites, in the structure's order.", "The formation energy is relative to bcc K, bcc Na, hcp Dy (taken without spin, though weak 5d moments would lower that metal by about 20 meV per atom in r²SCAN with 4f frozen) and F₂ molecules.", "Our list of phases has no other structure of this formula, so none was compared.", "Dy is calculated as trivalent, with its 4f electrons held in the core, so their moment and levels are left out. Its PAW file is pslibrary's, regenerated with an added f projector that was set by agreement with VASP.", "Holding 4f in the core leaves false steps in formation energy from one lanthanide to the next. The energy above the hull mostly cancels these steps. A frozen 4f shell overstates the lanthanides' contraction. In our r²SCAN tests against measured cells, insulators' volumes were typically 2% too large with Pr or Nd and 1 to 2% too small with Dy to Tm, against 0.5% too large with Y, La or Lu.", "The gap in r²SCAN is usually too narrow, but the 4f levels that are left out, above all Pr's and Tb's, can really lie inside a wide gap, and make the real one narrower still."], "values": {"formation_energy_eV_per_atom": -3.586, "energy_above_hull_meV_per_atom": 36, "band_gap_eV": 7.55, "gap_is_direct": true, "least_direct_gap_eV": 7.55, "density_g_per_cm3": 3.85, "volume_Å3_per_atom": 16.27, "magnetic_order_without_4f_moments": "none", "dimensions_of_bonding": 3, "is_polar": false, "nearest_neighbours_Å": {"Dy–F": 2.16, "Na–F": 2.26, "K–F": 2.73}, "neighbours": {"K": "8 F (4 at 2.73 and 4 at 3.03 Å) [4 more F at 3.49 Å]", "Na": "6 F (2 at 2.26 and 4 at 2.27 Å) [NaF₆ octahedron]", "Dy": "6 F at 2.16 Å [DyF₆ octahedron]", "F1": "1 Dy at 2.16 Å, 1 Na at 2.26 Å and 4 K at 3.03 Å", "F2": "1 Dy at 2.16 Å, 1 Na at 2.27 Å and 2 K at 2.73 Å"}, "shortest_distances_of_other_pairs_Å": {"K–Na": 3.75, "K–Dy": 3.75}, "lowest_mixture_of_other_formulas": [{"formula": "K2DyF5", "space_group": "Pnma", "share_of_atoms": 0.8, "formation_energy_eV_per_atom": -3.79, "structure_is_from": "the Materials Project"}, {"formula": "NaF", "space_group": "Fm-3m", "share_of_atoms": 0.2, "formation_energy_eV_per_atom": -2.951, "structure_is_from": "the Materials Project"}], "energy_above_that_mixture_meV_per_atom": 36}, "structure": {"cell": {"a": 6.066, "c": 8.845}, "sites": [["K", "4d", 0, 0.5, 0.25], ["Na", "2a", 0, 0, 0], ["Dy", "2b", 0, 0, 0.5], ["F", "4e", 0, 0, 0.2554], ["F", "8h", 0.1919, 0.3206, 0]], "relaxed_in": "r²SCAN", "before_relaxation": {"source": "a calculated one, made by putting other elements into a structure from the Materials Project or the Crystallography Open Database and relaxing it with the learned potential PET-OMat", "space_group": "I4/m", "cell": {"a": 6.225, "c": 8.936}, "sites": [["K", "4d", 0, 0.5, 0.25], ["Na", "2a", 0, 0, 0], ["Dy", "2b", 0, 0, 0.5], ["F", "4e", 0, 0, 0.2562], ["F", "8h", 0.1976, 0.3214, 0]]}}, "notes_on_the_results": {"notes": ["Through its 6 F, Na shares corners with 6 Dy. Through its 6 F, Dy shares corners with 6 Na. That count leaves out K.", "No moments survive from a start with parallel spins.", "The band gap is direct, at Γ. The valence bands are as high at a point near k = (0, 0, 0.22), to within 0.01 eV. Here k is in the reciprocal axes of the conventional cell."]}, "run_times": {"relaxation_and_ground_state": ["The learned potential PET-OMat, first guess at the structure, which DFT may not use (10 atoms): 10 s on 4 vCPUs (Intel Xeon).", "Our DFT code, r²SCAN single point (10 atoms, 4×4×4 k-mesh, spin-polarised): 5 s on 4 vCPUs (Intel Xeon 6975P-C).", "Our DFT code, r²SCAN single point (10 atoms, 6×6×6 k-mesh): 3 s on one H100 GPU.", "Our DFT code, r²SCAN relaxation (10 atoms, 4×4×4 k-mesh, 5 steps): 14 s on 4 vCPUs (Intel Xeon Platinum 8175M).", "Our DFT code, r²SCAN single point with band energies, 2 runs (10 atoms, 4×4×4 k-mesh): 5 s (bands at 30 k-points) and 8 s (bands at 63 k-points) on 4 vCPUs (Intel Xeon 6975P-C).", "Together these used 2.8 vCPU-minutes and 3 s of an H100."]}}